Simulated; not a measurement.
{"formula": "RbAmS2", "space_group": "P6_3/mmc", "property": "relaxed structure and formation energy", "method": {"name": "r²SCAN+rVV10", "program": "dft", "known_error": "On compounds of Pa to Cm in our tests, with or without rVV10, it missed over 50 measured formation enthalpies by 0.07 to 0.08 eV per atom and 147 volumes by 2.2% on average."}, "notes": ["DFT took every step of the relaxation. No distortion of lower symmetry was looked for, except any that an order of spins or orbitals brings, so the crystal may be unstable against one.", "The values with spin–orbit coupling rest on a further run, with no atom moved and the spins started along c. All the others leave it out. With Pa to Cm we haven't tested the coupling's effect on the formation energy against measurement, and it can differ much between functionals and between programs.", "The hull is built from a list of measured and predicted phases of these elements, in the same method. Most of those were relaxed by a learned potential and then loosely by DFT, which in a few left the potential's cell as it was.", "In our tests the cohesive energies of Th to Cm missed by up to 1 eV per atom.", "The density takes Am's mass number as 243.", "The states at the Fermi level are averaged over about 0.1 eV.", "Nearly all the compounds of Am from which the hull is built are copies of like elements' compounds, so a missing competing phase is likelier than usual.", "A partly filled 5f shell has several states in r²SCAN, and a calculation can end in one that is up to 0.1 eV per atom above the lowest, with another gap and another ranking of the magnetic orders. In our tests against measurement, r²SCAN bound trivalent americium too weakly, by about 0.8 eV for each Am atom, and tetravalent by 0.4. So it can make americium divalent where it really isn't.", "The moments on americium are the spins alone, without the orbital moment. In trivalent americium, the usual kind, the orbital moment cancels the spin, so americium may really have no moment.", "Americium has no stable isotope, so this crystal is radioactive.", "r²SCAN puts the filled 5f levels of americium too high and the empty ones too low, which can close a gap, and then makes its magnetic order unreliable.", "r²SCAN+rVV10 can give a metal moments that are too large, or that the real one lacks, and can choose the wrong order."], "caution": "Some of these results are doubtful; see the notes after them.", "structure": {"cell": {"a": 4.164, "c": 15.044}, "sites": [["Rb", "2c", "1/3", "2/3", 0.25], ["Am", "2a", 0, 0, 0], ["S", "4f", "1/3", "2/3", 0.5965]], "relaxed_in": "r²SCAN+rVV10", "before_relaxation": {"source": "a guess, made by putting other elements into another crystal's structure, with its cell estimated from like compounds, by learned potentials and a fit to DFT's volumes", "space_group": "P6_3/mmc", "cell": {"a": 4.16, "c": 15.384}, "sites": [["Rb", "2c", "1/3", "2/3", 0.25], ["Am", "2a", 0, 0, 0], ["S", "4f", "1/3", "2/3", 0.5979]]}}, "values": {"formation_energy_eV_per_atom": -1.879, "energy_above_hull_meV_per_atom": 0, "cohesive_energy_eV_per_atom": 4.28, "band_gap_eV": 0.0, "states_at_fermi_level_per_eV_per_atom": 0.59, "unenhanced_sommerfeld_coefficient_mJ_per_K2_per_mol_of_atoms": 1.39, "density_g_per_cm3": 5.77, "volume_Å3_per_atom": 28.23, "magnetic_order": "ferromagnetic", "kind_of_order_is_decided_in_this_method": false, "net_moment_μB_per_formula_unit": 6.0, "formation_energy_with_spin_orbit_eV_per_atom": -1.918, "band_gap_with_spin_orbit_eV": 0.0, "states_at_fermi_level_with_spin_orbit_per_eV_per_atom": 0.59, "dimensions_of_bonding": 3, "is_polar": false, "nearest_neighbours_Å": {"Am–S": 2.81, "Rb–S": 3.33}, "neighbours": {"Rb": "6 S at 3.33 Å [RbS₆ trigonal prism]", "Am": "6 S at 2.81 Å [AmS₆ octahedron, angles 84 to 96°]", "S": "3 Am at 2.81 Å and 3 Rb at 3.33 Å"}, "lowest_mixture_of_other_formulas": [{"formula": "RbAm2S3", "space_group": "P6_3/mmc", "share_of_atoms": 0.75, "formation_energy_eV_per_atom": -2.049, "structure_is_by_analogy": true}, {"formula": "Rb2S2", "space_group": "P-62m", "share_of_atoms": 0.25, "formation_energy_eV_per_atom": -1.103, "structure_is_from": "the Materials Project"}], "energy_above_that_mixture_meV_per_atom": -67}, "notes_on_the_results": {"notes": ["Through its 6 S, Am shares edges with 6 Am. That count leaves out Rb.", "The formation energy is relative to bcc Rb, double hcp Am (antiferromagnetic in r²SCAN+rVV10, unlike the real metal) and orthorhombic S₈.", "Another structure of this formula, one built by analogy with a form of RbCeS₂, in space group R-3m, lies 1 meV per atom below the crystal, which counts as a tie, and has nearly the same volume.", "The relaxed crystal is itself among the listed phases, one built by analogy with a form of CsNdS₂.", "The magnetic order is undecided, since the lowest states are too close to rank with confidence."]}, "run_times": {"relaxation_and_ground_state": ["r²SCAN+rVV10 single point, 6 runs (8 atoms, spin-polarised): from 45 s (98 k-points, light settings) to 99 s (72 k-points) on 4 vCPUs (Intel Xeon), summing to 6.6 min.", "r²SCAN+rVV10 single point, 15 runs (spin-polarised): from 13 s (8 atoms, 432 k-points, light settings) to 2.6 min (32 atoms, 144 k-points, light settings) on 16 vCPUs, summing to 12 min.", "r²SCAN+rVV10 relaxation (8 atoms, 243 k-points, spin-polarised, 6 steps): 76 s on 16 vCPUs (Intel Xeon).", "r²SCAN+rVV10 single point with band energies, 2 runs (8 atoms, 576 k-points, spin-polarised): 40 s (bands at 8 k-points) and 60 s (bands at 108 k-points) on 16 vCPUs (Intel Xeon).", "r²SCAN+rVV10 single point with density of states (8 atoms, 98 k-points, 784-point k-mesh for the density of states, spin-polarised): 19 s on 16 vCPUs (Intel Xeon).", "r²SCAN+rVV10+SOC single point with density of states (8 atoms, 98 k-points, 784-point k-mesh for the density of states): 1.9 min on 16 vCPUs (Intel Xeon).", "Together these used 5.1 vCPU-hours."]}}